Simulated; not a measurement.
{"formula": "MoFe14Ga", "space_group": "Cmmm", "property": "relaxed structure and formation energy", "method": {"name": "r²SCAN", "program": "dft", "known_error": "On magnetic metals in our tests, it missed measured formation enthalpies by 0.08 eV per atom and volumes by 2% on average. Its competing phases and elements may have used any of our builds. Put on one zero, their energies agreed within 0.13 meV per atom in nine of ten, but about one magnetic run in fifty ended in another state."}, "notes": ["A learned potential took the relaxation's first steps, and DFT finished it. No distortion of lower symmetry was looked for, except any that an order of spins or orbitals brings, so the crystal may be unstable against one.", "The hull is built from a list of measured and predicted phases of these elements, in the same method. Most of those were relaxed by a learned potential and then loosely by DFT, which in a few left the potential's cell as it was.", "In our tests the cohesive energies of 22 transition metals missed by 0.4 eV per atom on average, and a compound carries its elements' errors in proportion.", "The states at the Fermi level are averaged over about 0.1 eV.", "A label such as Fe1 counts that element's sites, in the structure's order.", "The formation energy is relative to bcc Mo, ferromagnetic bcc Fe and α-Ga.", "Our list of phases has no other structure of this formula, so none was compared.", "r²SCAN puts the magnetic metals Cr, Fe and Co too low in energy beside many of their compounds, so one that has been made can seem unstable, most of all where that element is among its competing phases. In our tests, the formation energies of CoSb, Co₂P, Zr₂Co, HfCo₂, FeGe, FeSi and Cr₃Si lay about 0.1 to 0.2 eV per atom above measured ones, but those of Pt's alloys with Cr or Fe (CrPt₃, FePt, FePt₃ and Fe₃Pt) lay about as far below.", "r²SCAN can give a metal moments that are too large, or that the real one lacks, and can choose the wrong order."], "structure": {"cell": {"a": 5.828, "b": 8.135, "c": 8.141}, "sites": [["Mo", "2a", 0, 0, 0], ["Fe", "2c", 0.5, 0, 0.5], ["Fe", "2d", 0, 0, 0.5], ["Fe", "4e", 0.25, 0.25, 0], ["Fe", "4f", 0.25, 0.25, 0.5], ["Fe", "8n", 0, 0.252, 0.2507], ["Fe", "8o", 0.2479, 0, 0.2572], ["Ga", "2b", 0.5, 0, 0]], "relaxed_in": "r²SCAN", "before_relaxation": {"source": "a calculated one from the Alexandria database", "space_group": "Cmmm", "cell": {"a": 5.799, "b": 8.094, "c": 8.099}, "sites": [["Mo", "2a", 0, 0, 0], ["Fe", "2c", 0.5, 0, 0.5], ["Fe", "2d", 0, 0, 0.5], ["Fe", "4e", 0.25, 0.25, 0], ["Fe", "4f", 0.25, 0.25, 0.5], ["Fe", "8n", 0, 0.2519, 0.2516], ["Fe", "8o", 0.2494, 0, 0.2569], ["Ga", "2b", 0.5, 0, 0]]}}, "values": {"formation_energy_eV_per_atom": 0.013, "energy_above_hull_meV_per_atom": 51, "cohesive_energy_eV_per_atom": 4.6, "band_gap_eV": 0.0, "states_at_fermi_level_per_eV_per_atom": 0.52, "unenhanced_sommerfeld_coefficient_mJ_per_K2_per_mol_of_atoms": 1.22, "density_g_per_cm3": 8.15, "volume_Å3_per_atom": 12.06, "magnetic_order": "ferrimagnetic", "kind_of_order_is_decided_in_this_method": true, "net_moment_μB_per_formula_unit": 34.92, "dimensions_of_bonding": 3, "is_polar": false, "nearest_neighbours_Å": {"Fe–Fe": 2.45, "Fe–Ga": 2.5, "Mo–Fe": 2.5}, "neighbours": {"Mo": "12 Fe (4 at 2.50, 4 at 2.54 and 4 at 2.89 Å) and 2 Ga at 2.91 Å", "Fe1, Fe2 and Fe4": "14 Fe (8 at 2.45 to 2.50 and 6 at 2.84 to 2.91 Å)", "Fe3": "2 Mo at 2.50 Å, 2 Ga at 2.50 Å and 10 Fe (4 at 2.51, 2 at 2.91 and 4 at 2.92 Å)", "Fe5": "12 Fe (8 at 2.50 to 2.51 and 4 at 2.86 to 2.91 Å), 1 Ga at 2.87 Å and 1 Mo at 2.89 Å", "Fe6": "12 Fe (6 at 2.45 to 2.51 and 6 at 2.84 to 2.94 Å), 1 Mo at 2.54 Å and 1 Ga at 2.56 Å", "Ga": "12 Fe (4 at 2.50, 4 at 2.56 and 4 at 2.87 Å) and 2 Mo at 2.91 Å"}, "lowest_mixture_of_other_formulas": [{"formula": "Fe", "share_of_atoms": 0.667}, {"formula": "Fe5Ga", "space_group": "C2/m", "share_of_atoms": 0.25, "formation_energy_eV_per_atom": -0.09, "structure_is_by_analogy": true}, {"formula": "Mo3Ga", "space_group": "Pm-3n", "share_of_atoms": 0.083, "formation_energy_eV_per_atom": -0.187, "structure_is_from": "the Materials Project"}], "energy_above_that_mixture_meV_per_atom": 51}, "run_times": {"relaxation_and_ground_state": ["The learned potential PET-OMat, first guess at the structure, which DFT may not use (16 atoms): 12 s on 4 vCPUs (AMD EPYC).", "r²SCAN single point (16 atoms, 48 k-points, spin-polarised): 73 s on 4 vCPUs (Intel Xeon).", "r²SCAN single point, 3 runs (16 atoms, 180 k-points, spin-polarised, light settings): 16 to 64 s each on 16 vCPUs, summing to 2.0 min.", "r²SCAN relaxation, 3 runs (spin-polarised): from 46 s (16 atoms, 240 k-points, 7 steps) to 65 s (32 atoms, 120 k-points, 7 steps) on 16 vCPUs, summing to 2.8 min.", "r²SCAN single point (16 atoms, 180 k-points, light settings): 18 s on 4 vCPUs (Intel Xeon).", "r²SCAN single point, 41 runs (spin-polarised): from 7 s (16 atoms, 180 k-points, light settings) to 2.1 min (32 atoms, 96 k-points, light settings) on 16 vCPUs, summing to 23 min.", "r²SCAN single point with band energies (16 atoms, 1,024 k-points, bands at 193 k-points, spin-polarised): 2.2 min on 16 vCPUs (Intel Xeon).", "Together these used 8.2 vCPU-hours."]}}